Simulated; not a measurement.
{"material": "amorphous SiO₂/largely crystalline HfO₂ with an oxide layer of 50% Ba and 50% W", "family": "dipole layers between amorphous silica and largely crystalline hafnia", "design": {"dopant": "Ba", "codopant": "W", "share": 50}, "added_cations_1e14_per_cm2": {"Ba": 3.63, "W": 3.63}, "method": "Learned potentials made this structure. NEP89 quenched the two films, and PET-MAD relaxed them, and then, with every mass set to 25 u, melted the middle of the stack at 5000 K, held it at 3200 K for 4.5 ps, cooled it to 1400 K in 9 ps and then to 100 K, and relaxed it. r²SCAN at 500 eV (PAW, Γ point, dipole correction) then relaxed it for up to 12 steps, towards 0.12 eV/Å. Atoms tagged 0 stayed where the potentials put them, and those tagged 2 moved as one body. The undoped stacks' and crystalline oxides' values were calculated beforehand in the DFT code, with the same PAW files. A threshold shift is the vacuum step of a blank, which is the same stack with a layer of HfO₂, less this stack's.", "check_against_measurements": "This method missed its check: for six elements, differences between mean shifts were 0.32 V off, where 0.25 was allowed and predicting no change gives 0.44. That supports a large change's direction, and not its size. The other quantities are unchecked. No measured shift was compared for Ba. No measured shift was compared for W.", "limits": "There is no silicon channel, gate metal or fixed charge, and the layer was put at the interface by hand. The potentials have no explicit long-range electrostatics. PET-MAD's energies favour large dipoles more than r²SCAN's do, so it probably exaggerates differences between layers. The slab's free faces can set its gap. The melt's height is fixed by an assumed volume for each oxide, which the added thickness mostly repeats.", "note": "This is one small glass. Its step scatters from glass to glass by 0.6 to 1.2 V, depending on the layer, so only the mean of many is a prediction. A state's shares are as the DFT code divides it among the atoms, and another division would give other shares.", "zero_of_the_shifts": "The blank only adds HfO₂ to HfO₂, which should shift nothing, yet its vacuum step lies 0.26 ± 0.05 V from that of the stack with no layer, for an unknown cause. So the zero of these shifts is unsure by about that much, and those from the blank were mostly more negative than the measured ones.", "threshold_shift_of_all_cells_V": {"mean": -0.804, "standard_error": 0.086, "cells": 128, "mean_from_the_stack_with_no_layer": -0.54}, "r2SCAN": {"vacuum_step_hafnia_less_silica_eV": 0.263, "slab_gap_eV": 3.258, "highest_filled_state_shares": {"O": 0.96, "Si": 0.0, "Hf": 0.04, "Ba": 0.0, "W": 0.0}, "lowest_empty_state_shares": {"O": 0.38, "Si": 0.01, "Hf": 0.05, "Ba": 0.02, "W": 0.53}, "threshold_shift_V": -1.94, "largest_force_left_eV_per_angstrom": 0.098, "dopants": {"Ba": {"effective_coordination_number": 6.2, "oxygen_bond_angstrom": 2.746, "share_of_its_oxygens_on_Si": 0.26, "share_of_its_oxygens_on_Hf": 0.52}, "W": {"effective_coordination_number": 4.11, "oxygen_bond_angstrom": 1.811, "share_of_its_oxygens_on_Si": 0.12, "share_of_its_oxygens_on_Hf": 0.35}}, "Si_O_Si_bridges": 45, "oxygens_on_one_Si": 6, "O_O_bonds": 0}, "structure_from_the_learned_potentials": {"cell_angstrom": [10.5, 10.5, 30.0], "elements": "O O O O Si O O Si Si Si O O Si O O O O Si Si O O O O O Si Si O Si O O O O O Si Si Si O Si Si Si Si O O O O O O Si O O O O O O O O O O Si Si Si O O Si O O Si O O O Si O O O Hf O O Hf O O O Hf O O Hf O Hf Hf O O O O Hf Hf Hf O O O Hf Hf O O O O O O O Hf Hf Hf Hf O O Hf Hf O O O O Hf O O Hf Hf O Hf O Hf O O O Hf O O O O O O Hf O O O O O Ba O O O O O O O O O O Ba W O W O O O W O Ba W Ba O", "tags": "010010111110011101101110100110101000000001110010011010100001000001101110212112121222212221121112211222222211111112221111121121121212121222221211111111111111111111111111", "positions_angstrom": [[6.782, 2.084, 7.341], [8.008, 8.441, 10.635], [2.41, 1.189, 8.139], [6.141, 0.869, 5.102], [1.046, 7.928, 13.437], [6.708, 7.78, 6.37], [5.842, 7.526, 11.737], [10.452, 1.917, 10.811], [0.008, 4.981, 9.661], [6.873, 8.804, 11.796], [3.172, 4.352, 12.268], [4.824, 8.987, 5.223], [7.979, 6.825, 6.788], [4.97, 2.237, 11.859], [4.568, 6.184, 9.761], [1.819, 6.759, 12.569], [10.348, 5.186, 8.023], [2.423, 0.462, 9.58], [8.35, 7.144, 9.689], [9.706, 1.882, 7.744], [1.437, 1.418, 10.462], [9.688, 10.028, 14.384], [9.566, 6.197, 10.244], [5.014, 4.557, 7.539], [5.208, 0.896, 10.918], [10.426, 5.354, 6.408], [1.465, 5.712, 5.956], [1.681, 5.187, 12.087], [2.042, 9.421, 9.232], [2.702, 5.34, 8.234], [1.406, 5.198, 10.459], [10.083, 3.88, 5.852], [10.056, 3.457, 10.305], [9.359, 0.531, 8.578], [7.016, 2.098, 5.729], [4.957, 0.007, 5.83], [5.346, 5.989, 5.28], [6.513, 0.741, 8.198], [1.21, 9.049, 7.862], [5.143, 7.518, 5.89], [9.977, 2.309, 6.198], [7.112, 6.112, 9.906], [10.203, 1.482, 12.385], [10.186, 7.195, 14.04], [9.336, 6.486, 5.913], [7.905, 10.429, 8.217], [3.778, 0.386, 10.419], [2.366, 6.455, 7.107], [0.948, 1.643, 5.863], [6.012, 10.169, 11.585], [6.092, 1.308, 9.64], [7.331, 5.355, 6.977], [0.75, 9.305, 12.512], [8.602, 1.874, 5.389], [4.085, 3.641, 9.868], [1.222, 7.476, 7.652], [6.362, 3.542, 5.328], [3.753, 7.246, 6.753], [2.174, 0.802, 6.543], [5.787, 6.209, 10.815], [5.979, 4.816, 6.258], [10.334, 9.829, 8.137], [5.356, 10.391, 7.427], [4.13, 4.898, 8.855], [1.809, 9.721, 6.514], [1.806, 8.449, 14.77], [4.446, 3.736, 11.458], [3.577, 0.885, 5.722], [9.368, 0.939, 10.118], [5.697, 4.799, 11.668], [0.211, 0.17, 13.3], [8.545, 7.534, 8.108], [7.738, 5.547, 23.072], [5.852, 4.101, 21.014], [2.486, 6.666, 23.368], [0.3, 9.543, 19.453], [0.647, 4.325, 12.92], [9.488, 1.415, 23.37], [3.788, 1.345, 15.816], [7.736, 8.073, 22.88], [6.389, 6.646, 14.834], [4.236, 4.082, 24.468], [4.228, 2.826, 22.885], [5.986, 8.039, 24.831], [2.486, 1.417, 23.37], [7.7, 4.923, 19.524], [5.988, 6.665, 23.363], [4.235, 9.332, 24.466], [2.489, 5.232, 24.898], [1.304, 0.768, 14.358], [2.549, 6.869, 21.329], [0.733, 8.073, 22.882], [9.461, 5.952, 19.381], [0.99, 8.003, 20.701], [0.832, 9.929, 15.885], [5.989, 5.231, 24.892], [0.734, 2.823, 22.887], [9.476, 1.886, 21.317], [4.091, 2.971, 20.759], [5.987, 1.415, 23.368], [9.487, 2.788, 24.84], [2.484, 8.039, 24.838], [5.986, 10.479, 24.895], [2.487, 10.481, 24.896], [4.236, 0.3, 23.076], [7.736, 2.823, 22.884], [5.772, 1.523, 21.211], [7.537, 8.267, 20.738], [7.936, 3.301, 20.828], [9.19, 9.312, 18.094], [4.25, 7.872, 20.719], [8.944, 5.05, 15.036], [4.527, 8.958, 16.828], [0.736, 9.328, 24.467], [7.737, 9.327, 24.465], [9.487, 10.478, 24.897], [4.468, 6.702, 19.124], [5.775, 10.244, 14.99], [6.106, 6.881, 21.197], [6.276, 0.612, 19.529], [9.468, 7.198, 21.175], [7.737, 0.298, 23.078], [0.804, 2.914, 20.759], [5.698, 5.109, 19.235], [9.486, 8.036, 24.834], [1.996, 0.333, 19.243], [2.489, 1.42, 21.108], [7.738, 4.081, 24.465], [5.742, 9.286, 20.407], [9.485, 5.23, 24.894], [2.716, 9.125, 20.215], [0.737, 4.08, 24.471], [1.007, 2.023, 18.993], [5.985, 2.79, 24.836], [8.019, 10.015, 19.635], [0.737, 0.296, 23.077], [0.738, 5.545, 23.078], [2.485, 2.79, 24.842], [9.488, 6.664, 23.365], [4.228, 8.075, 22.882], [7.524, 2.203, 19.273], [4.235, 5.549, 23.077], [9.993, 0.316, 17.089], [2.444, 4.028, 20.895], [8.328, 2.8, 16.955], [9.557, 5.588, 17.408], [9.837, 4.306, 20.52], [6.2, 0.764, 17.429], [1.138, 5.508, 15.72], [0.809, 6.763, 19.212], [4.003, 5.198, 15.584], [7.903, 1.325, 14.771], [6.373, 3.798, 14.553], [4.47, 3.622, 18.91], [4.122, 0.652, 18.803], [2.375, 3.221, 14.808], [4.508, 0.207, 16.954], [6.403, 4.934, 17.229], [10.064, 6.258, 15.734], [10.325, 8.058, 16.657], [7.899, 9.312, 16.383], [8.234, 7.581, 18.958], [7.508, 10.094, 14.819], [7.566, 9.027, 13.225], [2.79, 7.11, 17.168], [5.794, 5.174, 15.522], [8.428, 3.923, 12.898], [2.259, 10.192, 17.29]]}, "structure_after_r2SCAN": {"cell_angstrom": [10.5, 10.5, 30.0], "elements": "O O O O Si O O Si Si Si O O Si O O O O Si Si O O O O O Si Si O Si O O O O O Si Si Si O Si Si Si Si O O O O O O Si O O O O O O O O O O Si Si Si O O Si O O Si O O O Si O O O Hf O O Hf O O O Hf O O Hf O Hf Hf O O O O Hf Hf Hf O O O Hf Hf O O O O O O O Hf Hf Hf Hf O O Hf Hf O O O O Hf O O Hf Hf O Hf O Hf O O O Hf O O O O O O Hf O O O O O Ba O O O O O O O O O O Ba W O W O O O W O Ba W Ba O", "tags": "010010111110011101101110100110101000000001110010011010100001000001101110212112121222212221121112211222222211111112221111121121121212121222221211111111111111111111111111", "positions_angstrom": [[6.782, 2.084, 7.341], [8.033, 8.46, 10.61], [2.41, 1.189, 8.139], [6.141, 0.869, 5.102], [1.199, 8.012, 13.36], [6.708, 7.78, 6.37], [5.908, 7.523, 11.733], [10.49, 1.939, 10.785], [0.026, 4.999, 9.666], [6.925, 8.817, 11.801], [3.221, 4.386, 12.23], [4.824, 8.987, 5.223], [7.979, 6.825, 6.788], [4.98, 2.234, 11.844], [4.584, 6.18, 9.757], [1.934, 6.814, 12.49], [10.348, 5.186, 8.023], [2.442, 0.45, 9.578], [8.365, 7.152, 9.691], [9.706, 1.882, 7.744], [1.468, 1.425, 10.438], [9.84, 10.086, 14.329], [9.583, 6.213, 10.235], [5.014, 4.557, 7.539], [5.22, 0.882, 10.924], [10.426, 5.354, 6.408], [1.465, 5.712, 5.956], [1.739, 5.24, 12.059], [2.058, 9.414, 9.217], [2.702, 5.34, 8.234], [1.431, 5.232, 10.433], [10.083, 3.88, 5.852], [10.094, 3.47, 10.275], [9.359, 0.531, 8.578], [7.016, 2.098, 5.729], [4.957, 0.007, 5.83], [5.346, 5.989, 5.28], [6.513, 0.741, 8.198], [1.21, 9.049, 7.862], [5.143, 7.518, 5.89], [9.977, 2.309, 6.198], [7.119, 6.13, 9.86], [10.27, 1.527, 12.355], [10.336, 7.312, 13.964], [9.336, 6.486, 5.913], [7.905, 10.429, 8.217], [3.798, 0.368, 10.406], [2.366, 6.455, 7.107], [0.948, 1.643, 5.863], [6.029, 10.161, 11.577], [6.095, 1.305, 9.637], [7.331, 5.355, 6.977], [0.897, 9.39, 12.429], [8.602, 1.874, 5.389], [4.092, 3.631, 9.849], [1.222, 7.476, 7.652], [6.362, 3.542, 5.328], [3.753, 7.246, 6.753], [2.174, 0.802, 6.543], [5.819, 6.211, 10.805], [5.979, 4.816, 6.258], [10.334, 9.829, 8.137], [5.356, 10.391, 7.427], [4.13, 4.898, 8.855], [1.809, 9.721, 6.514], [1.997, 8.539, 14.662], [4.481, 3.739, 11.434], [3.577, 0.885, 5.722], [9.396, 0.952, 10.111], [5.742, 4.785, 11.625], [0.348, 0.231, 13.246], [8.545, 7.534, 8.108], [8.009, 5.555, 22.972], [6.144, 4.14, 20.956], [2.757, 6.674, 23.268], [0.54, 9.568, 19.367], [0.714, 4.378, 12.894], [9.759, 1.423, 23.27], [3.977, 1.441, 15.724], [8.007, 8.081, 22.78], [6.509, 6.827, 14.667], [4.507, 4.091, 24.368], [4.499, 2.834, 22.785], [6.257, 8.047, 24.731], [2.756, 1.426, 23.27], [7.976, 4.834, 19.298], [6.259, 6.673, 23.263], [4.506, 9.34, 24.366], [2.76, 5.24, 24.798], [1.452, 0.855, 14.273], [2.803, 6.903, 21.229], [1.004, 8.081, 22.782], [9.694, 5.976, 19.299], [1.239, 8.013, 20.611], [1.038, 10.013, 15.82], [6.26, 5.239, 24.792], [1.005, 2.832, 22.787], [9.754, 1.901, 21.211], [4.378, 3.004, 20.663], [6.258, 1.423, 23.268], [9.758, 2.796, 24.74], [2.755, 8.047, 24.738], [6.257, 10.487, 24.795], [2.758, 10.489, 24.796], [4.507, 0.308, 22.976], [8.007, 2.831, 22.784], [6.033, 1.542, 21.113], [7.788, 8.305, 20.656], [8.212, 3.283, 20.727], [9.427, 9.375, 18.023], [4.487, 7.924, 20.621], [9.068, 5.175, 14.943], [4.725, 9.039, 16.711], [1.007, 9.336, 24.367], [8.008, 9.336, 24.365], [9.758, 10.486, 24.796], [4.686, 6.777, 19.022], [5.959, 10.351, 14.894], [6.372, 6.876, 21.047], [6.492, 0.621, 19.438], [9.718, 7.215, 21.074], [8.008, 0.306, 22.978], [1.073, 2.978, 20.679], [5.975, 5.226, 19.23], [9.756, 8.044, 24.734], [2.223, 0.384, 19.18], [2.741, 1.44, 21.02], [8.009, 4.089, 24.365], [5.986, 9.32, 20.355], [9.756, 5.238, 24.794], [2.952, 9.137, 20.082], [1.008, 4.088, 24.371], [1.266, 2.083, 18.916], [6.256, 2.799, 24.736], [8.237, 10.026, 19.547], [1.008, 0.305, 22.977], [1.009, 5.553, 22.978], [2.756, 2.798, 24.742], [9.759, 6.672, 23.265], [4.499, 8.083, 22.782], [7.802, 2.152, 19.198], [4.506, 5.557, 22.977], [10.226, 0.384, 17.027], [2.735, 4.058, 20.796], [8.256, 3.001, 16.897], [9.785, 5.663, 17.31], [10.081, 4.351, 20.468], [6.363, 0.858, 17.348], [1.308, 5.602, 15.582], [1.044, 6.766, 19.126], [4.125, 5.385, 15.471], [8.088, 1.448, 14.654], [6.462, 3.936, 14.545], [4.811, 3.7, 18.834], [4.326, 0.711, 18.739], [2.531, 3.314, 14.781], [4.672, 0.285, 16.864], [6.524, 5.228, 17.133], [10.232, 6.342, 15.638], [10.534, 8.155, 16.574], [8.079, 9.45, 16.329], [8.474, 7.6, 18.877], [7.692, 10.204, 14.752], [7.699, 9.101, 13.167], [2.952, 7.195, 17.139], [5.916, 5.391, 15.427], [8.524, 3.765, 12.977], [2.499, 10.281, 17.192]]}, "run_times": ["melt and quench of 2 cells with the learned potential PET-MAD, 64 runs (168 atoms): 2,217 to 6,016 s each on 4 vCPUs (AMD EPYC, Intel Xeon).", "r²SCAN relaxation, 128 runs (168 atoms): 144 to 1,282 s each on 16 vCPUs (AMD EPYC, Intel Xeon).", "HSE06 single point, 4 runs (168 atoms): 447 to 1,241 s each on 16 vCPUs (AMD EPYC, Intel Xeon)."]}